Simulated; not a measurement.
{"formula": "Ta3N5", "space_group": "Cmcm", "property": "point defect", "of": {"defect": "C on Ta's site", "site": ["Ta", "8f", 0, 0.1334, 0.56]}, "method": {"name": "r²SCAN supercell at one k-point, searched from several starting structures in PBEsol, corrected for its size, and set against HSE06's band edges, with the energies of the states that are stable or nearly so from a larger supercell of 160 atoms", "program": "VASP 6.6.1, with our DFT code for the band edges and the permittivity, and pydefect 0.10.1 for the correction", "known_error": "This sort of defect wasn't checked systematically, but donors' levels deeper than 0.1 eV were 0.4 eV from measured ones on average, and anion vacancies' 0.6 eV; formation energies were 0.5 eV off for Schottky and Frenkel pairs, nearly all in halides, and a like calculation of neutral oxygen vacancies was 0.8 eV off; those tests had no larger supercell."}, "notes": ["This C has no valence electron left to give once the defect's charge is −1, so at +3 the further holes are on the host's atoms. Only the nearest neighbours are listed, so longer bonds may be left out. An element's sites are numbered in the order in which the structure lists them.", "The remaining notes are on the crystal's structure and ground state.", "The gap in r²SCAN is typically 20 to 30% too narrow, by our tests."], "caution": "Some of these results are doubtful; see the notes after them.", "structure": {"cell": {"a": 3.873, "b": 10.26, "c": 10.296}, "sites": [["Ta", "4c", 0, 0.1968, 0.25], ["Ta", "8f", 0, 0.1334, 0.56], ["N", "4c", 0, 0.7631, 0.25], ["N", "8f", 0, 0.047, 0.1188], ["N", "8f", 0, 0.3079, 0.0741]], "relaxed_in": "r²SCAN", "starting_structure": "a measured one from the Crystallography Open Database"}, "values": {"host_band_gap_eV": 2.24, "stable_charges": [3, -1], "transition_levels": [{"charges": "+3/-1", "above_valence_band_eV": 0.87, "below_conduction_band_eV": 1.37}], "formation_energy_with_fermi_level_at_valence_band_top_eV": {"+3": 2.48, "+2": 4.22, "+1": 4.97, "-1": 5.95}, "formation_energy_with_fermi_level_in_mid_gap_eV": 4.83, "growth_for_these_energies": {"chemical_potentials_from_elements_at_0_K_eV": {"C": 0.0, "Ta": -1.7}, "in_equilibrium_with": ["elemental C", "solid TaN from the Materials Project"]}}, "ground_state": {"method": "r²SCAN", "program": "our DFT code", "energy_above_hull_meV_per_atom": 0, "magnetic_order": "none"}, "notes_on_the_results": {"notes": ["Charges from +3 to −1 were calculated, in a supercell of 80 atoms whose images lie 10.3 Å apart. There, at one mean-value k-point, away from Γ, VASP relaxed 64 defect structures with PBEsol, and then, with r²SCAN, the best at each charge that the defect held. A relaxation stops, often at its first step in the second functional, once it is predicted to gain under 4 meV more in the first or 8 meV in the second, and that gain is counted. One that runs out of steps may have up to 50 meV left. The size correction (after Kumagai and Oba) uses a static permittivity of 33 to 56 by axis. Each of two sites of Ta had its own search through the charges. The numbers here are for the site Ta2, on which the defect costs least in r²SCAN, to within 0.05 eV, at a charge of +3.", "Aligned by the mean electrostatic potential, HSE06's valence-band top lies 0.43 eV below r²SCAN's, and its conduction-band bottom 0.22 eV above r²SCAN's, whose gap is 1.58 eV with the supercell's settings. These values leave out spin–orbit coupling, which hardly changes the ground state's gap. Unless it is said below, a deep level stays put while those edges move, so its depth changes by that edge's shift.", "With r²SCAN, VASP also relaxed the states that are stable or nearly so in a larger supercell, of 160 atoms whose images lie 12.9 Å apart, and corrected them likewise. That changed their energies by −0.01 eV at +3, 0.00 eV at +2, +0.01 eV at +1 and +0.01 eV at −1. The results include those changes, while the structures and any other state's energy are the first cell's. Counting from the valence-band top, the first cell alone gave (+3/−1) at 0.86 eV.", "The level (+3/−1) takes more than one electron at once (negative U), and there the charge +2 lies 0.87 eV higher, +1 lies 0.75 eV higher and 0 lies 0.71 eV higher with its hole self-trapped (and its self-interaction taken out).", "At a charge of −1, it has 3 N at 1.38 Å, where Ta had 6 N at 1.95 to 2.26 Å (of which 3 N are now 3.04 to 3.17 Å away), and lies 1.1 Å off the site. At a charge of +3, it has 5 N at 1.44 to 2.42 Å, where Ta had 6 N at 1.95 to 2.26 Å (of which 1 N is now 2.37 Å away), and lies 0.7 Å off the site, and one N atom has moved 2.0 Å off its site, and two N have formed a bond of 1.43 Å.", "At a charge of +1 it or the atoms near it can rearrange, but the best such structure that was found misses being stable by 0.75 eV where it comes nearest: it has 4 N at 1.35 to 2.35 Å, where Ta had 6 N at 1.95 to 2.26 Å (of which 2 N are now 2.97 to 3.04 Å away), and lies 0.9 Å off the site, and one N atom has moved 1.2 Å towards the defect's site, and two N have formed a bond of 1.43 Å.", "By these energies the crystal can't form from N₂ at 1000 K and 1 bar (−1.03 eV for N), so the growth that needs the least of that gas is taken, whether or not it is the best.", "The levels on the other site are only for information, and are from r²SCAN's energies in the first supercell, counted from HSE06's valence-band top. On Ta1 it costs 0.10 eV less in mid-gap, and has (+3/+2) at 0.20 eV; (+2/−1) at 0.69 eV.", "These further numbers aren't settled. The distortion that traps the hole costs 0.66 eV, so that its light would peak at 1.42 eV.", "With the Fermi level at the valence-band top, the formation energy is 5.79 eV at a charge of 0. By these runs that charge is never stable.", "The functionals r²SCAN, HSE06 and DD-RSH-CAM agree that this defect can turn positive (a donor level) or negative (an acceptor level), and that it is stable at a charge of +3 and −1. A level counts here however deep it is, and needn't dope the crystal. The one level that can be compared is (+3/−1): r²SCAN, HSE06 and DD-RSH-CAM put it 39%, 46% and 48% of the way up their gaps, and differ by 9% of the gap. These results aren't independent: each hybrid starts from r²SCAN's structures and spins and tries no other charge, and r²SCAN takes HSE06's band edges.", "Across a series of dopants on Ta's site in this crystal, r²SCAN and HSE06 agree on the trend of the levels that both give as values. Among 7 dopants, 10 pairs of those levels have the same charges and lie at least 5% of the gap apart in some functional, and both put 10 of these pairs in the same order. That leaves out any level that one of them doesn't settle, on which they may agree less. On whether a dopant can turn positive, negative, both or neither anywhere in the gap, they agree for 10 of the 10 whose stable charges both give. DD-RSH-CAM has too few of those levels to be compared."]}, "run_times": {"this_property": ["Our DFT code, r²SCAN single point (16 atoms, 48 k-points): 7 s on 4 vCPUs (AMD EPYC).", "Our DFT code, HSE06 single point with band energies (16 atoms, 81 k-points, bands at 10 k-points): 2.4 min on 16 vCPUs (AMD EPYC).", "Our DFT code, r²SCAN single point with band energies (16 atoms, 96 k-points, bands at 4 k-points): 10 s on 4 vCPUs (AMD EPYC).", "Our DFT code, r²SCAN DFPT Γ-point phonons, permittivity and Born charges with their ground state (16 atoms, 80 k-points, further k-points of its own for the field's response): 58 s on 16 vCPUs (Intel Xeon).", "pydefect, finite-size charge corrections, 83 runs: 2 to 4 s each on 4 vCPUs (AMD EPYC), summing to 3.6 min.", "Its runs, timed or not, include those on the perfect crystal, and any on an element, but not those behind its hull of competing phases."]}}